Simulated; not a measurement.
{"formula": "Ba2InReO6", "space_group": "Fm-3m", "property": "magnetic ground state among collinear orders", "method": {"name": "r²SCAN", "program": "dft", "known_error": "On oxides and halides that come out as metals without a U in our tests, it told rightly whether a magnet has a net moment or is an antiferromagnet in 25 of 44, and gave moments to 32 of 38 that have no magnetic order. Its competing phases and elements may have used one too. Put on one zero, their energies agreed within 0.13 meV per atom in nine of ten, but about one magnetic run in fifty ended in another state."}, "notes": ["The moments are spins alone, and a site's is that within a sphere whose radius is about 0.4 of its atom's shortest bond. That holds only a third to three quarters of a 4d or 5d ion's spin.", "The values with spin–orbit coupling rest on a further run, with no atom moved and the spins started along c. All the others leave it out.", "The polarisation is averaged over about 0.1 eV.", "Without a U, r²SCAN can turn an insulating oxide or halide with moments into a metal.", "The magnetic orders were compared without spin–orbit coupling, which is strong on Re, and can change which is lowest.", "r²SCAN can give a metal moments that are too large, or that the real one lacks, and can choose the wrong order."], "caution": "Some of these results are doubtful; see the notes after them.", "values": {"magnetic_order": "ferromagnetic", "kind_of_order_is_decided_in_this_method": true, "net_moment_μB_per_formula_unit": 2.0, "magnetisation_T": 0.17, "site_moments_μB": {"Re": 0.94, "O": 0.05}, "spin_polarisation_at_fermi_level_percent": 100, "whole_band_gap_of_the_insulating_spin_eV": 3.5, "with_spin_orbit": {"sizes_of_spin_moments_μB": {"Re": 0.91}, "net_spin_moment_μB_per_formula_unit": 1.94}, "without_it_on_the_same_k_points": {"sizes_of_spin_moments_μB": {"Re": 0.94}, "net_spin_moment_μB_per_formula_unit": 2.0}, "list_of_orders": [{"order": "parallel spins", "energy_meV_per_magnetic_atom": 0}, {"order": "spins opposed in 1/4 of the Re–Re pairs at 5.83 Å", "energy_meV_per_magnetic_atom": 27}, {"order": "spins opposed in half of the Re–Re pairs at 5.83 Å", "energy_meV_per_magnetic_atom": 50}, {"order": "spins opposed in 2/3 of the Re–Re pairs at 5.83 Å", "energy_meV_per_magnetic_atom": 68}]}, "structure": {"cell": {"a": 8.245}, "sites": [["Ba", "8c", 0.25, 0.25, 0.25], ["In", "4a", 0, 0, 0], ["Re", "4b", 0.5, 0.5, 0.5], ["O", "24e", 0.2609, 0, 0]], "relaxed_in": "r²SCAN", "starting_structure": "a calculated one from the Materials Cloud three-dimensional crystals database, as copied in the data set Massive Atomic Diversity"}, "ground_state": {"method": "r²SCAN", "program": "dft", "energy_above_hull_meV_per_atom": 8}, "notes_on_the_results": {"notes": ["By their coarse meshes of k-points, the list's energies can be several meV off.", "This is the lowest state found from nine collinear starts. The list's distances and energies, per Re, are from rougher runs with fewer k-points, on the structure relaxed from parallel spins. With the two compared states relaxed and with the full k-points, the best other state lies 4.7 meV per Re higher. The list leaves out the state without moments, which lies at +568.", "The Re ions lie on a symmetry axis and, by a rough count from the net moment, may have their d level partly filled. Uniform strains that split it led to no clearly lower state, but no run started from a Jahn–Teller distortion that alternates from ion to ion. So r²SCAN could have missed a gap that needs such a distortion, or an order of the orbitals or charges.", "It is a half-metal, with its gap in the minority spin."]}}